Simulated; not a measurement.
{"formula": "RbNaHfBr6", "space_group": "P-31c", "property": "relaxed structure and formation energy", "method": {"name": "r²SCAN+rVV10", "program": "dft"}, "notes": ["A learned potential took the relaxation's first steps, and DFT finished it. No distortion of lower symmetry was looked for, except any that an order of spins or orbitals brings, so the crystal may be unstable against one.", "The values with spin–orbit coupling rest on a further run, with no atom moved. All the others leave it out.", "The hull is built from a list of measured and predicted phases of these elements, in the same method. Most of those were relaxed by a learned potential and then loosely by DFT, which in a few left the potential's cell as it was.", "In our tests the cohesive energies of 22 transition metals missed by 0.4 eV per atom on average, and a compound carries its elements' errors in proportion.", "The formation energy is relative to bcc Rb, bcc Na, hcp Hf and solid Br₂.", "Our list of phases has no other structure of this formula, so none was compared.", "The gap of a halide in r²SCAN+rVV10 is typically 25 to 35% too narrow, by our tests.", "With spin–orbit coupling a gap in r²SCAN+rVV10 is usually too narrow, so it needn't be nearer the real one than the gap without."], "structure": {"cell": {"a": 7.293, "c": 13.952}, "sites": [["Rb", "2b", 0, 0, 0], ["Na", "2c", "1/3", "2/3", 0.25], ["Hf", "2d", "2/3", "1/3", 0.25], ["Br", "12i", 0.0314, 0.3885, 0.6403]], "relaxed_in": "r²SCAN+rVV10", "before_relaxation": {"source": "a calculated one from the Alexandria database", "space_group": "P-31c", "cell": {"a": 7.458, "c": 14.716}, "sites": [["Rb", "2b", 0, 0, 0], ["Na", "2c", "1/3", "2/3", 0.25], ["Hf", "2d", "2/3", "1/3", 0.25], ["Br", "12i", 0.0373, 0.3899, 0.6458]]}}, "values": {"formation_energy_eV_per_atom": -1.73, "energy_above_hull_meV_per_atom": 45, "cohesive_energy_eV_per_atom": 3.68, "band_gap_eV": 3.89, "gap_is_direct": false, "least_direct_gap_eV": 3.91, "density_g_per_cm3": 3.96, "volume_Å3_per_atom": 35.7, "magnetic_order": "none", "formation_energy_with_spin_orbit_eV_per_atom": -1.726, "band_gap_with_spin_orbit_eV": 3.76, "least_direct_gap_with_spin_orbit_eV": 3.76, "dimensions_of_bonding": 3, "is_polar": false, "nearest_neighbours_Å": {"Hf–Br": 2.62, "Na–Br": 2.92, "Rb–Br": 3.36}, "neighbours": {"Rb": "6 Br at 3.36 Å [RbBr₆ octahedron]", "Na": "6 Br at 2.92 Å [NaBr₆ octahedron, angles 76 to 96°]", "Hf": "6 Br at 2.62 Å [HfBr₆ octahedron, angles 86 to 96°]", "Br": "1 Hf at 2.62 Å, 1 Na at 2.92 Å and 1 Rb at 3.36 Å"}, "lowest_mixture_of_other_formulas": [{"formula": "Na2HfBr6", "space_group": "P-31m", "share_of_atoms": 0.5, "formation_energy_eV_per_atom": -1.687, "structure_is_by_analogy": true}, {"formula": "Rb2HfBr6", "space_group": "Fm-3m", "share_of_atoms": 0.5, "formation_energy_eV_per_atom": -1.863, "structure_is_by_analogy": true}], "energy_above_that_mixture_meV_per_atom": 45}, "notes_on_the_results": {"notes": ["Through its 6 Br, Na shares edges with 3 Hf. Through its 6 Br, Hf shares edges with 3 Na. That count leaves out Rb.", "No moments survive from a start with parallel spins.", "The band gap is indirect, from a point near k = (0.2, 0.2, 0) to Γ. The least direct gap lies at Γ. Here k is in the reciprocal axes of the conventional cell."], "on_the_method": {"known_error": "On compounds with a large volume per atom in our tests, it missed measured formation enthalpies by 0.06 eV per atom and volumes by 1.7% on average. Its competing phases and elements may have used any of our builds. Put on one zero, their energies agreed within 0.13 meV per atom in nine of ten, but about one magnetic run in fifty ended in another state."}}, "run_times": {"relaxation_and_ground_state": ["The learned potential PET-MAD, first guess at the structure, which DFT may not use (18 atoms): 11 s on 4 vCPUs (AMD EPYC).", "r²SCAN+rVV10 single point (18 atoms, 32 k-points, spin-polarised): 11 s on 16 vCPUs (Intel Xeon).", "r²SCAN+rVV10 single point (18 atoms, 12 k-points): 27 s on 4 vCPUs (Intel Xeon).", "r²SCAN+rVV10 relaxation, 3 runs (18 atoms): from 11 s (32 k-points, 2 steps) to 16 s (32 k-points, 7 steps) on 16 vCPUs (Intel Xeon), summing to 39 s.", "r²SCAN+rVV10 single point with band energies, 2 runs (18 atoms, 32 k-points): 9 s (bands at 22 k-points) and 13 s (bands at 29 k-points) on 16 vCPUs (Intel Xeon).", "r²SCAN+rVV10+SOC single point with band energies, 2 runs (18 atoms, 12 k-points): 16 s (bands at 9 k-points) and 33 s (with a search for the band edges over many further k-points) on 16 vCPUs (Intel Xeon).", "Together these used 35 vCPU-minutes."]}}